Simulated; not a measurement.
{"formula": "Ba2ZrS4", "space_group": "I4/mmm", "property": "the gap and the moments in a hybrid functional", "method": {"name": "a hybrid functional, starting from the crystal as relaxed in r²SCAN+rVV10", "program": "dft", "settings": {"hybrid": "r2SCAN0"}, "run_in": "r²SCAN0", "as_run": ["The DFT code calculated the crystal as relaxed in r²SCAN+rVV10, with no atom moved, in r²SCAN0, which has 25% exact exchange at every range, with the rest of exchange and correlation from r²SCAN."], "in_general": "Bands and any moments are made self-consistent in the hybrid from the ground state's magnetic order, with atoms held and without spin–orbit coupling. The less a crystal screens, the more exact exchange it needs. In our tests against 125 nonmagnetic solids' measured gaps, HSE06 was mostly nearer where PBE0 gave under 5 eV, which averaged 0.5 too wide. PBE0 was nearer above. Beyond 6.5 eV both fell short. The DFT code gives the levels and the moments, and our own scripts find the band edges among them."}, "notes": ["The DFT code calculated the crystal as relaxed in r²SCAN+rVV10, with no atom moved, in r²SCAN0, which has 25% exact exchange at every range, with the rest of exchange and correlation from r²SCAN."], "values": {"band_gap_by_r²SCAN0_in_eV": 2.26}, "structure": {"cell": {"a": 4.959, "c": 15.761}, "sites": [["Ba", "4e", 0, 0, 0.3582], ["Zr", "2a", 0, 0, 0], ["S", "4c", 0, 0.5, 0], ["S", "4e", 0, 0, 0.1636]], "relaxed_in": "r²SCAN+rVV10", "starting_structure": "a calculated one from the Materials Project"}, "notes_on_the_results": {"notes": ["Band gap (r²SCAN0): 2.26 eV, indirect, from the zone-boundary point k = (0.5, 0.5, 0) to Γ. The least direct gap is 2.42 eV, at Γ. r²SCAN+rVV10's own gap is 0.89 eV, and its least direct gap is 1.04 eV. Here k is in the reciprocal axes of the conventional cell."]}, "run_times": {"this_calculation": ["r²SCAN0 single point (7 atoms, 72 k-points): 8 s on 16 vCPUs (AMD EPYC).", "r²SCAN0 single point with band energies (7 atoms, 72 k-points, bands at 2 k-points): 31 s on 16 vCPUs (Intel Xeon).", "Together these used 10 vCPU-minutes."]}}